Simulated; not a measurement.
{"formula": "PmMnO3", "space_group": "Pnma", "property": "electric field gradients and quadrupole couplings", "method": {"name": "r²SCAN+U (U = 1.7 eV on Mn)", "program": "our DFT code", "known_error": "In our tests on 74 crystals, none a known magnet or with a U, 83 quadrupole couplings lay typically 10% from the measured ones, but small ones can be far off, and in four salts with nearly degenerate d orbitals Fe's Mössbauer splittings were mostly 1.6 to 3 times too large."}, "notes": ["The gradients are for atoms at rest. Vzz is the tensor's principal value of largest size. A coupling is the size of eQVzz/h, for the isotope's tabulated quadrupole moment Q (Stone, IAEA, INDC(NDS)-0833, 2021). A site's number counts its element's sites in the structure's order.", "The gradients are those of the magnetic state, whose order, uneven filling of the orbitals or slight distortion can give a site a gradient or an asymmetry that the structure's symmetry forbids. Where it makes a site's atoms differ, the largest is given. An NQR line leaves out the hyperfine field of that order, which would split it.", "Any hyperfine field from the 4f moments of Pm is left out.", "The remaining notes are on the crystal's structure and ground state.", "Pm is calculated as trivalent, with its 4f electrons held in the core, so their moment and levels are left out. Its PAW file is pslibrary's, regenerated with an added f projector that was set by agreement with VASP.", "In our tests on oxides, the gap in r²SCAN with a U missed measured ones by 0.5 eV on average, and was about as often too wide as too narrow.", "r²SCAN+U can choose the wrong magnetic order, or give one to a crystal that really has none."], "caution": "The crystal's structure or ground state is in some doubt; see the notes after the results.", "values": {"sites": {"Pm": {"Vzz_1e21_V_per_m2": null}, "Mn": {"Vzz_1e21_V_per_m2": -0.77, "asymmetry": 0.23, "Vzz_axis": "at 55° to its shortest bond (to O)", "isotope": "55Mn", "quadrupole_coupling_size_MHz": 6.15, "highest_NQR_line_MHz": 1.83}, "O1": {"Vzz_1e21_V_per_m2": 5.89, "asymmetry": 0.27, "isotope": "17O", "quadrupole_coupling_size_MHz": 3.64, "highest_NQR_line_MHz": 1.08}, "O2": {"Vzz_1e21_V_per_m2": 5.53, "asymmetry": 0.41, "isotope": "17O", "quadrupole_coupling_size_MHz": 3.42, "highest_NQR_line_MHz": 0.996}}}, "structure": {"cell": {"a": 5.865, "b": 7.546, "c": 5.397}, "sites": [["Pm", "4c", 0.0751, 0.25, 0.4841], ["Mn", "4a", 0, 0, 0], ["O", "4c", 0.4737, 0.25, 0.5958], ["O", "8d", 0.1807, 0.5475, 0.7113]], "relaxed_in": "r²SCAN+U (U = 1.7 eV on Mn)", "starting_structure": "a calculated one from the Open Quantum Materials Database"}, "ground_state": {"method": "r²SCAN+U", "program": "our DFT code", "energy_above_hull_meV_per_atom": 0, "magnetic_order_without_4f_moments": "ferromagnetic"}, "notes_on_the_results": {"notes": ["In 10²¹ V/m², Vzz comes out as −9.85 (asymmetry 0.54) at Pm. That isn't given as a value, since the 4f electrons are frozen as a round shell, which leaves out their own gradient.", "By Löwdin's projections, Mn's d orbitals hold 5.06 electrons, and dxy + dx²−y² − (dxz + dyz)/2 − dz² is −0.08, with z along the axis of Vzz. These counts move charge from anions to cations, so they compare only between sites with like neighbours, and to about 0.03 electron. A positive imbalance makes Vzz more positive, but uneven p orbitals, which aren't counted, often outweigh it.", "The remaining notes are on the crystal's structure and ground state.", "The gap depends on the magnetic order: on the k-points of the final runs in r²SCAN+U, an order with opposed spins at +4.9 meV per Mn has a gap about 1.0 eV wider than the given order's.", "The electrons with a U may settle in several states, and this is the lowest that a search found in this cell."]}, "run_times": {"this_property": ["Our DFT code, r²SCAN+U single point with electric field gradients (20 atoms, 192 k-points, spin-polarised): 15 s on 16 vCPUs (AMD EPYC).", "Our DFT code, r²SCAN+U single point (20 atoms, 192 k-points, spin-polarised): 20 s on 16 vCPUs (AMD EPYC).", "Together these used 9.3 vCPU-minutes."]}}